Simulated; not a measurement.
{"reaction": "BiBr3 → BiBr2 + Br", "what": "Loss of Br from bismuth tribromide as a radical, in the gas", "about": "Each species is calculated as one uncharged molecule in vacuum, in its lowest form found, whatever its form in a real solid, liquid or vapour. Molecules are chosen to fill series, and some have never been made.", "series": ["Loss of Br from MBr3 as a radical, in the gas", "Loss of X from BiX3 as a radical, in the gas", "Loss of Br from BiBrZ2 as a radical, in the gas", "Loss of Br from BiBrₙ as a radical, in the gas"], "method": {"program": "The DFT code, in Gaussian basis sets, with all electrons and scalar relativity (X2C).", "structures": "Shapes, conformers and spins were searched with the learned potential OrbMol-v2. The lowest few of each spin were then relaxed in PBE0-D3(BJ), which also gave the harmonic vibrations. That used x2c-TZVPPall on C and H, and the energies' basis on other atoms.", "energies": "Single points on those structures, each with a search for lower electronic states, in x2c-TZVPPall (quadruple zeta from K on) with added diffuse functions, and with no counterpoise correction. Open shells are unrestricted, and so is a singlet where that lowers it. Each species has the spin that is lowest in ωB97M-V, which is the main method. ωB97M(2) is a double hybrid.", "CCSD(T)": "On restricted Hartree–Fock orbitals, in x2c-TZVPPall, plus MP2's change on going to x2c-QZVPPall with added diffuse functions. Hf to Hg instead have cc-pwCVTZ-PP and cc-pwCVQZ-PP, with core potentials. The valence is correlated, with any shells just under it, and the rest is frozen. It isn't extrapolated to a complete basis.", "thermal_terms": "An ideal gas at 1 bar, of rigid rotors with PBE0-D3(BJ)'s unscaled harmonic vibrations. The entropy of modes under about 100 cm⁻¹ is damped by Grimme's formula. Only one conformer counts, so entropies and free energies of floppy molecules are rough. All the methods share these terms, and the spin–orbit shift.", "charges_and_bond_orders": "Intrinsic charges and spin populations come from the DFT code's own form of intrinsic atomic orbitals, and bond orders are Wiberg–Mayer indices in similar orbitals.", "spin_orbit_coupling": "Its shift is that of self-consistent two-component PBE0, in a triple-zeta basis with spin–orbit core potentials on heavy atoms. A light degenerate radical has its first-order lowering instead, and a free F, Cl or Br atom has its hydride's shift plus that lowering (an atom's from the DFT code's built-in PBE atom)."}, "check_against_measurements": "This reaction counts as unchecked, as the check had too few cases like it. On 36 measured main-group bond enthalpies (nearly all to H, halogens or alkyls, and none of them to Ga or In), ωB97M-V is off by a mean of 10 kJ/mol (3.1%), and passes the marks that were set beforehand.", "check_of_the_search": "Of 139 random reactions that were searched again, with 2.5 times the effort and other random starts, 0 of 263 species and 2 of 32 saddles came out over 4 kJ/mol lower. The largest fall in a barrier was 41 kJ/mol (13%). The reaction enthalpies moved by a mean of 0.1 kJ/mol (0.04%). That leaves out 1 whose repeat hadn't ended.", "products_less_reactants": {"enthalpy_at_298_K_kJ_per_mol": {"ωB97M-V": 230.9, "PBE0-D3(BJ)": 248.0, "r²SCAN-D4": 251.3, "ωB97M(2)": 244.1, "CCSD(T)": 241.2}, "agreement": "The 5 values agree on its sign. They span 20 kJ/mol, or 9% of ωB97M-V's.", "its_parts_kJ_per_mol": {"ωB97M-V electronic energy": 266.5, "spin–orbit shift": -34.1, "PBE0-D3(BJ) zero-point energy": -2.2, "heating to 298 K": 0.6}, "PBE0-D3(BJ)_entropy_at_298_K_J_per_mol_K": 138, "ωB97M-V_Gibbs_energy_at_1_bar_kJ_per_mol": {"298 K": 190, "500 K": 160, "700 K": 131}, "D3(BJ)_dispersion's_part_of_PBE0's_value_kJ_per_mol": 8.1}, "the_broken_bond_in_PBE0-D3(BJ)": {"ligand": "Br", "distances_Å": {"Bi–Br": 2.577}, "bond_order": 0.9, "relaxed_force_constant_N_per_m": 168, "ligand's_intrinsic_charge_e": -0.32, "ligand's_Bader_charge_e": -0.45, "electronic_energy_to_part_the_unrelaxed_fragments_kJ_per_mol": 283, "their_relaxation_afterwards_kJ_per_mol": {"the rest": 0, "the ligand": 0}}, "ceilings_on_the_rate": {"method": "A rough ceiling, as no path was searched: the equilibrium constant, times the rate at which the two products would rejoin if every collision of hard spheres 5 Å across did so, and at most kT/h. A barrier to rejoining, a change of spin or the need to line up makes the real rate lower, perhaps by powers of ten. It's the forward rate alone, in the high-pressure limit, so a small molecule at a reactor's pressure can be far slower, and a surface far faster. The rates aren't checked against measurements, and an error of 10 kJ/mol changes one 8-fold at 300 °C. The methods share their entropies, whose error can be tenfold too, and isn't in the spread.", "200 °C": {"log10_of_the_rate_per_s": {"ωB97M-V": -8.5, "PBE0-D3(BJ)": -10.4, "r²SCAN-D4": -10.7, "ωB97M(2)": -9.9, "CCSD(T)": -9.6}, "spread_across_methods_in_powers_of_ten": 2.3, "in_ωB97M-V": {"set_by": "the products' parting", "ΔH_kJ_per_mol": 230, "log10_of_the_prefactor_of_exp(−ΔH/RT)_per_s": 17.0}}, "300 °C": {"log10_of_the_rate_per_s": {"ωB97M-V": -4.0, "PBE0-D3(BJ)": -5.6, "r²SCAN-D4": -5.9, "ωB97M(2)": -5.2, "CCSD(T)": -4.9}, "spread_across_methods_in_powers_of_ten": 1.9, "in_ωB97M-V": {"set_by": "the products' parting", "ΔH_kJ_per_mol": 230, "log10_of_the_prefactor_of_exp(−ΔH/RT)_per_s": 16.9}}, "400 °C": {"log10_of_the_rate_per_s": {"ωB97M-V": -0.9, "PBE0-D3(BJ)": -2.2, "r²SCAN-D4": -2.5, "ωB97M(2)": -1.9, "CCSD(T)": -1.7}, "spread_across_methods_in_powers_of_ten": 1.6, "in_ωB97M-V": {"set_by": "the products' parting", "ΔH_kJ_per_mol": 229, "log10_of_the_prefactor_of_exp(−ΔH/RT)_per_s": 16.9}}}, "species": [{"species": "BiBr3", "name": "bismuth tribromide", "formula": "BiBr3", "spin": "singlet", "starts_relaxed": {"by the learned potential": 16, "by DFT, until clearly higher": 3}, "in_PBE0-D3(BJ)": {"bonds_to_the_centre": [{"ligand": "Br", "count": 3, "distances_Å": {"Bi–Br": 2.577}, "bond_order": 0.9, "relaxed_force_constant_N_per_m": 168, "ligand's_intrinsic_charge_e": -0.32}], "angles_degrees": {"Br–Bi–Br": [99]}, "centre's_charge_e": {"intrinsic": 0.95, "Bader": 1.35}, "dipole_moment_D": 3.21, "highest_filled_level_eV": -8.25, "orbital_gap_eV": 5.63, "zero_point_energy_kJ_per_mol": 5.3, "entropy_at_298_K_J_per_mol_K": 376, "strongest_harmonic_infrared_bands_[cm⁻¹,km/mol]": [[220, 74], [231, 7]], "atoms_Å": "Bi 0.000 0.000 0.000; Br 2.095 -1.353 -0.648; Br 1.102 2.309 0.314; Br -0.169 -0.700 2.474"}}, {"species": "BiBr2", "name": "bismuth dibromide", "formula": "BiBr2", "spin": "doublet", "⟨S²⟩_in_ωB97M-V": 0.753, "starts_relaxed": {"by the learned potential": 8, "by DFT, until clearly higher": 3}, "in_PBE0-D3(BJ)": {"bonds_to_the_centre": [{"ligand": "Br", "count": 2, "distances_Å": {"Bi–Br": 2.575}, "bond_order": 0.97, "relaxed_force_constant_N_per_m": 172, "ligand's_intrinsic_charge_e": -0.31}], "angles_degrees": {"Br–Bi–Br": [100]}, "centre's_charge_e": {"intrinsic": 0.62, "Bader": 0.92}, "centre's_intrinsic_spin_population": 0.91, "dipole_moment_D": 3.13, "highest_filled_level_eV": -6.17, "orbital_gap_eV": 2.78, "zero_point_energy_kJ_per_mol": 3.1, "entropy_at_298_K_J_per_mol_K": 339, "strongest_harmonic_infrared_bands_[cm⁻¹,km/mol]": [[221, 37], [230, 11]], "atoms_Å": "Bi 0.000 0.000 0.000; Br -0.755 -0.425 2.425; Br 2.129 -1.448 -0.053"}}, {"species": "Br", "name": "bromine atom", "formula": "Br", "smiles": "[Br]", "spin": "doublet", "⟨S²⟩_in_ωB97M-V": 0.752}], "run_times": ["search over shapes, conformers and spins, with the learned potential OrbMol-v2, 2 runs (3 to 4 atoms): 10 to 19 s each on 4 vCPUs (AMD EPYC).", "PBE0-D3(BJ) relaxations and vibrations, in the DFT code, 3 runs (1 to 4 atoms): 7 to 686 s each on 4 vCPUs (AMD EPYC, Intel Xeon).", "single points in four functionals, with PBE0's charges and bond orders, in the DFT code, 3 runs (1 to 4 atoms): 12 to 122 s each on 4 vCPUs (AMD EPYC, Intel Xeon).", "PBE0 single points without and with spin–orbit coupling, in the DFT code, 3 runs (2 to 4 atoms): 3 to 22 s each on 4 vCPUs (AMD EPYC).", "CCSD(T) in a triple-zeta basis, and MP2 in a quadruple-zeta one, in the DFT code (4 atoms): 43 s on 16 vCPUs (AMD EPYC).", "CCSD(T) in a triple-zeta basis, and MP2 in a quadruple-zeta one, in the DFT code (3 atoms): 67 s on 8 vCPUs (AMD EPYC).", "CCSD(T) in a triple-zeta basis, and MP2 in a quadruple-zeta one, in the DFT code (1 atoms): 4 s on 4 vCPUs (AMD EPYC).", "PBE0-D3(BJ) single points of the two unrelaxed fragments, in the DFT code (3 atoms): 10 s on 4 vCPUs (AMD EPYC)."]}